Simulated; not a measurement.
{"formula": "Mg4ZnO5", "space_group": "C2/m", "property": "surface energy and band edges", "of": {"face": "(3 1 -2)", "termination": "Mg4ZnO5, with Mg4ZnO5 at 2.11 Å beneath it as cut"}, "method": {"name": "r²SCAN on a slab, with HSE06 for the band edges that are marked so", "program": "dft", "known_error": "In our tests on ten faces, ionisation energies were on average 0.4 eV off in HSE06 and 0.8 in r²SCAN, and up to 1.1 and 1.7 too low (MgO), and seven faces' affinities 0.3 and 0.4 eV off on average, and up to 0.9 and 1.2; the surface energy is untested."}, "notes": ["The band edges are the crystal's own, and leave out the face's states in the gap.", "The cut breaks 18.0 Mg–O (2.10 to 2.11 Å) and 4.5 Zn–O (2.14 Å) bonds per nm², for the two new faces together.", "The slab is bare and stoichiometric. A learned potential (PET-OMat) chose its cut and starting positions, from which r²SCAN relaxed it, with its middle held. A reconstruction may have been missed.", "The remaining notes are on the crystal's structure and ground state.", "The gap in r²SCAN is typically 20 to 30% too narrow, by our tests."], "values": {"surface_energy_J_per_m2": 1.03, "ionisation_energy_eV": 5.22, "electron_affinity_eV": 0.87, "ionisation_energy_hse06_eV": 5.96, "electron_affinity_hse06_eV": 0.56, "gap_at_face_eV": 3.67, "empty_surface_states_below_conduction_bottom_eV": 0.68, "tensile_surface_stress_averaged_over_directions_N_per_m": 3.6, "outer_atoms_move_out_from_slab_middle_A": {"O": 0.02, "Mg": -0.03, "Zn": -0.02}}, "structure": {"cell": {"a": 9.89, "b": 2.984, "c": 7.304, "beta": 119.53}, "sites": [["Mg", "4i", 0.2017, 0, 0.7996], ["Mg", "4i", 0.4016, 0, 0.602], ["Zn", "2a", 0, 0, 0], ["O", "2c", 0, 0, 0.5], ["O", "4i", 0.2013, 0, 0.303], ["O", "4i", 0.3974, 0, 0.1022]], "relaxed_in": "r²SCAN", "starting_structure": "a calculated one from the Alexandria database", "slab": {"atoms": 80, "thickness_A": 16.9, "surface_cell": {"a": 6.66, "b": 6.67, "gamma": 90.0}}}, "ground_state": {"method": "r²SCAN", "program": "dft", "energy_above_hull_meV_per_atom": 18, "magnetic_order": "none"}, "run_times": {"this_property": ["The learned potential PET-OMat, first guess at the structure, which DFT may not use (10 atoms): 7 s on 4 vCPUs (Intel Xeon).", "The learned potential PET-OMat, screening and relaxations of candidate slabs, 3 runs (at most 128 atoms): from 40 s (1 face) to 2.1 min (18 faces) on 16 vCPUs, summing to 4.2 min.", "r²SCAN relaxation in a fixed cell, 6 runs (cell with vacuum): from 11 s (50 atoms, 9 k-points, 4 steps) to 51 s (120 atoms, 6 k-points, 4 steps) on 16 vCPUs (AMD EPYC), summing to 3.0 min.", "r²SCAN single point, 7 runs (cell with vacuum): from 9 s (50 atoms, 12 k-points) to 53 s (120 atoms, 8 k-points) on 16 vCPUs (AMD EPYC), summing to 3.2 min.", "r²SCAN single point, 5 runs: from 6 s (10 atoms, 168 k-points) to 32 s (50 atoms, 4 k-points, cell with vacuum) on 4 vCPUs, summing to 83 s.", "r²SCAN single point with band energies, 3 runs (cell with vacuum): from 51 s (80 atoms, 12 k-points, bands at 20 k-points) to 1.9 min (120 atoms, 8 k-points, bands at 22 k-points) on 16 vCPUs (AMD EPYC), summing to 3.9 min.", "r²SCAN single point with band energies (10 atoms, 81 k-points, bands at 1 k-point): 5 s on 4 vCPUs (AMD EPYC).", "HSE06 single point with band energies (10 atoms, 81 k-points, bands at 4 k-points): 10 s on 16 vCPUs (Intel Xeon).", "HSE06 single point, 3 runs (cell with vacuum): from 4.1 min (50 atoms, 4 k-points) to 2.5 h (80 atoms, 6 k-points) on 16 vCPUs (AMD EPYC), summing to 2.6 h.", "Together these used 46 vCPU-hours.", "These runs were for 3 cuts of its faces together."]}}